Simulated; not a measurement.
{"formula": "RbCeSeS", "space_group": "R3m", "property": "effective masses", "method": {"name": "r²SCAN+rVV10 without spin–orbit coupling or phonons, as the bare bands' conductivity masses, averaged over each edge's carriers at 300 K", "program": "The DFT code and BoltzTraP2 26.3.1"}, "notes": ["A carrier's mass is the harmonic mean over directions.", "The distance to the next band is the least at one k-point, among the states within 0.1 eV of the edge.", "A density-of-states mass is that of one band with both spins which would hold as many carriers.", "The moments are held in their order, which a real crystal may have lost at 300 K. Another order, even of nearly the same energy, can halve or double a heavy mass.", "Values are capped at 50 mₑ. A heavier mass is only rough, and the interpolation's noise can make it far too light.", "Coordinates of k are in the reciprocal axes of the conventional cell.", "The remaining notes are on the crystal's structure and ground state.", "r²SCAN leaves the 4f electron of trivalent Ce at the Fermi level, which can make an insulator a metal. A partly filled 4f shell has several states in r²SCAN, and a calculation can end in one that is up to 0.1 eV per atom above the lowest.", "r²SCAN+rVV10 can choose the wrong magnetic order, or give one to a crystal that really has none."], "caution": "Some of these results are doubtful; see the notes after them.", "values": {"electron_mass_mₑ": 12, "electron_masses_by_direction_mₑ": {"in the ab plane": 11, "along c": 15}, "electron_density_of_states_mass_mₑ": 9.7, "effective_density_of_conduction_states_at_300_K_per_cm3": 7.5e+20, "conduction_bottom_at": "zone-boundary point k = (0, 0.5, 1)", "distance_to_the_next_conduction_band_of_its_spin_eV": 0.03, "distance_to_the_conduction_bottom_of_the_other_spin_eV": 0.16, "hole_mass_mₑ": 41, "hole_masses_by_direction_mₑ": {"in the ab plane": 28, "along c": "over 50"}, "hole_density_of_states_mass_mₑ": 22, "effective_density_of_valence_states_at_300_K_per_cm3": 2.6e+21, "valence_top_at": "near k = (0.33, 0.33, 0)", "distance_to_the_next_valence_band_of_its_spin_eV": 1.83, "distance_to_the_valence_top_of_the_other_spin_eV": 1.73}, "structure": {"cell": {"a": 4.315, "c": 23.213}, "sites": [["Rb", "3a", 0, 0, 0], ["Ce", "3a", 0, 0, 0.4947], ["Se", "3a", 0, 0, 0.2324], ["S", "3a", 0, 0, 0.765]], "relaxed_in": "r²SCAN+rVV10", "starting_structure": "a calculated one from the Open Quantum Materials Database"}, "ground_state": {"method": "r²SCAN+rVV10", "program": "dft", "energy_above_hull_meV_per_atom": 4, "magnetic_order": "ferromagnetic", "kind_of_order_is_decided_in_this_method": false}, "notes_on_the_results": {"notes": ["Holes, whose edge lies at a point near k = (0.33, 0.33, 0): 27.8 mₑ in the ab plane and 2000 along c, with a harmonic mean of 41.4. Their density-of-states mass, that of one band with both spins which would hold as many carriers as all their valleys do, is 21.8 mₑ. At the edge's own wavevector, the next band of its spin lies 2.32 eV lower. Among the states within 0.1 eV of the edge, that vertical distance falls to about 1.83 eV. The other spin's edge lies about 1.73 eV lower.", "HSE06 puts the valence top at zone-boundary point k = (0, 0.5, 1), so the holes' masses may differ from these.", "The gap of these bands, 0.89 eV, is well under HSE06's, 2.55, so their edges may be other states than the real ones, or have other shapes.", "The conduction band may be cerium's 4f, which r²SCAN misplaces.", "The remaining notes are on the crystal's structure and ground state.", "The magnetic order is undecided, since the lowest states are too close to rank with confidence.", "The gap depends on the order: in r²SCAN+rVV10 and on the same k-points, another state, with opposed spins and no net moment, has a gap that is 0.08 eV wider.", "Beside the open 4f shell of trivalent Ce, the gap in r²SCAN+rVV10 usually opens at the 4f levels, and one of this size was typically a third of HSE06's in our tests."], "on_the_method": {"known_error": "We have no test on magnets or on bands as narrow as its electrons' and holes', whose masses depend strongly on the functional, and whose real carriers often hop as small polarons."}}, "run_times": {"this_property": ["r²SCAN+rVV10 single point with band energies (4 atoms, 432 k-points, bands at 58 k-points, spin-polarised): 65 s on 4 vCPUs (Intel Xeon).", "r²SCAN+rVV10 single point with band energies, 4 runs (4 atoms, 432 k-points, spin-polarised): from 23 s (bands at 93 k-points) to 43 s (bands at 320 k-points) on 16 vCPUs (AMD EPYC), summing to 2.0 min.", "BoltzTraP2, band interpolation and Boltzmann transport (4 atoms, 6 bands, 300 irreducible k-points): 7 s on 4 vCPUs (AMD EPYC).", "Together these used 37 vCPU-minutes."]}}